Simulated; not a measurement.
{"material": "amorphous SiO₂/largely crystalline HfO₂ with an oxide layer of 75% Ga and 25% La", "family": "dipole layers between amorphous silica and largely crystalline hafnia", "design": {"dopant": "Ga", "codopant": "La", "share": 25}, "added_cations_1e14_per_cm2": {"Ga": 5.44, "La": 1.81}, "method": "Learned potentials made this structure. NEP89 quenched the two films, and PET-MAD relaxed them, and then, with every mass set to 25 u, melted the middle of the stack at 5000 K, held it at 3200 K for 4.5 ps, cooled it to 1400 K in 9 ps and then to 100 K, and relaxed it. r²SCAN at 500 eV (PAW, Γ point, dipole correction) then relaxed it for up to 12 steps, towards 0.12 eV/Å. Atoms tagged 0 stayed where the potentials put them, and those tagged 2 moved as one body. The undoped stacks' and crystalline oxides' values were calculated beforehand in the DFT code, with the same PAW files. A threshold shift is the vacuum step of a blank, which is the same stack with a layer of HfO₂, less this stack's.", "check_against_measurements": "This method missed its check: for six elements, differences between mean shifts were 0.32 V off, where 0.25 was allowed and predicting no change gives 0.44. That supports a large change's direction, and not its size. The other quantities are unchecked. No measured shift was compared for Ga.", "limits": "There is no silicon channel, gate metal or fixed charge, and the layer was put at the interface by hand. The potentials have no explicit long-range electrostatics. PET-MAD's energies favour large dipoles more than r²SCAN's do, so it probably exaggerates differences between layers. The slab's free faces can set its gap. The melt's height is fixed by an assumed volume for each oxide, which the added thickness mostly repeats.", "note": "This is one small glass. Its step scatters from glass to glass by 0.6 to 1.2 V, depending on the layer, so only the mean of many is a prediction. A state's shares are as the DFT code divides it among the atoms, and another division would give other shares.", "zero_of_the_shifts": "The blank only adds HfO₂ to HfO₂, which should shift nothing, yet its vacuum step lies 0.26 ± 0.05 V from that of the stack with no layer, for an unknown cause. So the zero of these shifts is unsure by about that much, and those from the blank were mostly more negative than the measured ones. This layer's mean shift is negative from the blank and positive from the stack with no layer, so the calculation doesn't show which way it moves a threshold.", "threshold_shift_of_all_cells_V": {"mean": -0.151, "standard_error": 0.07, "cells": 128, "mean_from_the_stack_with_no_layer": 0.114}, "r2SCAN": {"vacuum_step_hafnia_less_silica_eV": -1.086, "slab_gap_eV": 3.995, "highest_filled_state_shares": {"Si": 0.0, "O": 0.94, "Hf": 0.02, "Ga": 0.02, "La": 0.01}, "lowest_empty_state_shares": {"Si": 0.03, "O": 0.59, "Hf": 0.13, "Ga": 0.22, "La": 0.03}, "threshold_shift_V": -0.697, "largest_force_left_eV_per_angstrom": 0.079, "dopants": {"Ga": {"effective_coordination_number": 3.88, "oxygen_bond_angstrom": 1.853, "share_of_its_oxygens_on_Si": 0.21, "share_of_its_oxygens_on_Hf": 0.74}, "La": {"effective_coordination_number": 5.31, "oxygen_bond_angstrom": 2.447, "share_of_its_oxygens_on_Si": 0.2, "share_of_its_oxygens_on_Hf": 0.6}}, "Si_O_Si_bridges": 44, "oxygens_on_one_Si": 8, "O_O_bonds": 0}, "structure_from_the_learned_potentials": {"cell_angstrom": [10.5, 10.5, 29.0], "elements": "Si Si Si O O Si O Si O O O O O Si O Si O Si O O O Si O O Si O O O O O Si Si Si O Si Si O Si O O O O Si O Si O O O O O Si Si O O O Si Si O O O Si O O Si O O O O O O O O O O Hf O Hf Hf Hf O O Hf O O O O O O Hf Hf O Hf Hf O O Hf Hf O O Hf Hf Hf O O O Hf O Hf O Hf Hf O O O O O Hf O O Hf O O O O O O O O O O Hf O O O O O Hf O O Hf O O O Hf O O O O Ga O O O O Ga O Ga O La Ga La O Ga Ga O", "tags": "01111111100001010101110111110010001100111110011111000000000100001001011121112222112112211221212212122121211122121112112211112121121122212122222111111111111111111111", "positions_angstrom": [[6.223, 4.49, 6.656], [6.823, 3.303, 9.599], [8.963, 4.147, 11.371], [1.718, 4.923, 12.182], [8.739, 7.37, 13.178], [1.94, 5.295, 10.626], [0.955, 5.004, 9.374], [9.186, 7.124, 11.632], [9.658, 5.598, 11.547], [4.187, 0.811, 6.005], [7.568, 8.087, 6.107], [6.368, 3.982, 8.184], [7.666, 4.291, 5.908], [4.9, 6.87, 12.289], [9.73, 7.758, 7.588], [3.322, 1.25, 11.854], [4.166, 2.169, 8.199], [8.101, 0.131, 14.269], [9.373, 4.705, 7.842], [6.98, 1.345, 14.52], [1.704, 1.326, 11.867], [2.865, 9.176, 12.693], [4.89, 8.663, 6.46], [1.495, 9.406, 13.614], [7.37, 7.838, 13.925], [5.517, 3.185, 10.539], [7.907, 7.332, 10.682], [9.416, 0.466, 13.4], [3.679, 10.112, 8.299], [10.27, 10.38, 7.316], [7.4, 0.167, 9.458], [9.988, 9.17, 8.329], [6.169, 7.696, 6.916], [6.127, 0.39, 8.48], [6.607, 8.097, 10.125], [4.338, 3.953, 11.294], [9.416, 6.224, 5.558], [9.2, 7.764, 6.053], [9.863, 3.301, 10.285], [3.3, 4.476, 10.192], [3.699, 7.795, 12.946], [10.407, 8.083, 11.156], [1.331, 8.281, 10.355], [8.571, 9.499, 9.006], [10.389, 3.931, 8.855], [5.297, 7.46, 10.853], [7.635, 1.804, 9.713], [7.653, 4.395, 10.443], [2.155, 6.9, 10.365], [9.348, 2.341, 15.624], [9.216, 4.729, 6.212], [3.746, 9.859, 6.678], [6.428, 7.874, 8.539], [5.076, 3.48, 6.05], [2.205, 9.547, 6.138], [0.645, 10.102, 5.982], [0.906, 2.618, 6.313], [0.977, 9.071, 8.95], [0.717, 1.18, 5.51], [6.723, 9.682, 10.586], [3.995, 2.358, 6.579], [5.842, 6.102, 6.617], [2.51, 2.918, 6.187], [4.596, 0.791, 8.962], [4.135, 0.917, 10.494], [0.59, 2.769, 7.933], [10.373, 3.712, 5.636], [2.317, 9.249, 11.182], [10.183, 8.895, 5.287], [6.095, 7.017, 13.36], [3.802, 2.773, 12.34], [4.64, 5.255, 12.259], [9.915, 4.661, 21.891], [4.375, 2.264, 15.784], [7.993, 3.252, 14.781], [0.965, 4.692, 16.098], [1.166, 0.526, 22.184], [6.415, 8.434, 23.281], [2.911, 3.188, 23.283], [6.415, 9.908, 21.891], [4.736, 0.73, 20.039], [9.888, 2.049, 19.574], [6.414, 1.936, 21.698], [1.078, 0.726, 20.075], [4.796, 8.405, 19.525], [4.663, 1.891, 23.656], [1.165, 1.896, 23.656], [4.936, 9.751, 16.241], [6.484, 1.89, 19.498], [9.914, 3.19, 23.283], [2.916, 9.911, 21.897], [10.082, 7.165, 19.603], [6.412, 3.187, 23.282], [10.082, 5.854, 18.018], [1.165, 7.144, 23.656], [9.918, 8.439, 23.285], [4.578, 9.976, 18.275], [2.915, 1.938, 21.698], [6.977, 8.291, 18.182], [4.664, 0.524, 22.182], [4.662, 5.773, 22.176], [8.392, 8.605, 16.864], [6.418, 7.185, 21.694], [2.792, 3.34, 17.728], [8.161, 1.892, 23.654], [1.188, 9.906, 18.429], [8.17, 3.214, 18.886], [2.979, 2.206, 19.472], [8.166, 7.141, 23.65], [1.164, 5.778, 22.18], [6.311, 6.894, 19.492], [1.161, 4.338, 23.709], [4.884, 3.11, 19.076], [1.054, 3.289, 19.518], [6.647, 3.329, 16.394], [4.663, 4.332, 23.704], [1.462, 4.802, 18.147], [1.245, 5.94, 19.994], [9.921, 1.94, 21.699], [2.915, 8.437, 23.283], [7.233, 9.428, 13.607], [10.453, 1.17, 17.89], [4.59, 5.978, 20.134], [8.22, 0.875, 20.063], [8.163, 4.334, 23.705], [8.209, 6.303, 20.034], [9.917, 9.911, 21.896], [2.893, 8.698, 17.912], [3.002, 6.051, 17.975], [6.414, 4.658, 21.891], [3.019, 7.314, 19.569], [9.807, 8.734, 18.336], [4.666, 7.139, 23.65], [2.913, 7.188, 21.696], [9.925, 7.19, 21.697], [8.494, 4.958, 15.911], [8.163, 5.773, 22.178], [1.258, 8.442, 19.849], [2.912, 4.66, 21.894], [8.164, 0.523, 22.183], [4.667, 9.581, 23.708], [8.163, 9.583, 23.708], [1.167, 9.586, 23.713], [4.694, 3.811, 16.995], [8.595, 3.577, 12.848], [9.958, 7.631, 15.72], [3.759, 0.032, 12.884], [2.255, 7.219, 15.257], [5.619, 0.962, 15.905], [6.143, 0.862, 17.807], [7.273, 7.585, 15.502], [8.491, 10.234, 15.802], [6.204, 5.488, 17.954], [0.232, 1.25, 16.07], [4.127, 5.032, 15.539], [10.074, 5.858, 16.117], [2.905, 0.674, 18.226], [2.374, 4.053, 14.247], [7.671, 4.435, 17.561], [4.238, 7.294, 16.075], [1.297, 1.813, 14.658], [0.732, 0.722, 13.281], [1.055, 8.514, 15.262], [0.882, 9.983, 16.317]]}, "structure_after_r2SCAN": {"cell_angstrom": [10.5, 10.5, 29.0], "elements": "Si Si Si O O Si O Si O O O O O Si O Si O Si O O O Si O O Si O O O O O Si Si Si O Si Si O Si O O O O Si O Si O O O O O Si Si O O O Si Si O O O Si O O Si O O O O O O O O O O Hf O Hf Hf Hf O O Hf O O O O O O Hf Hf O Hf Hf O O Hf Hf O O Hf Hf Hf O O O Hf O Hf O Hf Hf O O O O O Hf O O Hf O O O O O O O O O O Hf O O O O O Hf O O Hf O O O Hf O O O O Ga O O O O Ga O Ga O La Ga La O Ga Ga O", "tags": "01111111100001010101110111110010001100111110011111000000000100001001011121112222112112211221212212122121211122121112112211112121121122212122222111111111111111111111", "positions_angstrom": [[6.223, 4.49, 6.656], [6.885, 3.342, 9.59], [9.036, 4.244, 11.306], [1.875, 4.903, 12.17], [8.808, 7.414, 13.129], [2.013, 5.294, 10.614], [1.033, 4.933, 9.367], [9.257, 7.195, 11.588], [9.77, 5.686, 11.425], [4.187, 0.811, 6.005], [7.568, 8.087, 6.107], [6.368, 3.982, 8.184], [7.666, 4.291, 5.908], [4.996, 6.976, 12.321], [9.73, 7.758, 7.588], [3.444, 1.343, 11.809], [4.166, 2.169, 8.199], [8.356, 0.362, 14.121], [9.373, 4.705, 7.842], [7.29, 1.588, 14.46], [1.846, 1.399, 11.657], [2.94, 9.27, 12.597], [4.89, 8.663, 6.46], [1.557, 9.532, 13.466], [7.524, 8.045, 13.894], [5.628, 3.272, 10.587], [7.966, 7.378, 10.65], [9.568, 0.73, 13.129], [3.679, 10.112, 8.299], [10.27, 10.38, 7.316], [7.409, 0.19, 9.449], [9.988, 9.17, 8.329], [6.169, 7.696, 6.916], [6.127, 0.39, 8.48], [6.653, 8.13, 10.111], [4.444, 4.068, 11.294], [9.416, 6.224, 5.558], [9.2, 7.764, 6.053], [9.893, 3.299, 10.281], [3.446, 4.599, 10.168], [3.761, 7.891, 12.943], [10.467, 8.186, 11.172], [1.378, 8.307, 10.34], [8.571, 9.499, 9.006], [10.389, 3.931, 8.855], [5.353, 7.496, 10.854], [7.661, 1.826, 9.686], [7.741, 4.474, 10.355], [2.142, 6.905, 10.341], [9.707, 2.52, 15.494], [9.216, 4.729, 6.212], [3.746, 9.859, 6.678], [6.428, 7.874, 8.539], [5.076, 3.48, 6.05], [2.205, 9.547, 6.138], [0.645, 10.102, 5.982], [0.906, 2.618, 6.313], [0.977, 9.071, 8.95], [0.717, 1.18, 5.51], [6.749, 9.709, 10.588], [3.995, 2.358, 6.579], [5.842, 6.102, 6.617], [2.51, 2.918, 6.187], [4.596, 0.791, 8.962], [4.296, 0.963, 10.504], [0.59, 2.769, 7.933], [10.373, 3.712, 5.636], [2.445, 9.268, 11.075], [10.183, 8.895, 5.287], [6.167, 7.288, 13.388], [3.922, 2.851, 12.313], [4.774, 5.347, 12.309], [10.488, 4.965, 21.717], [4.774, 2.718, 15.634], [8.326, 3.485, 14.756], [1.39, 4.797, 16.04], [1.739, 0.83, 22.01], [6.988, 8.738, 23.107], [3.484, 3.492, 23.109], [6.988, 10.212, 21.718], [5.329, 1.012, 19.871], [10.422, 2.341, 19.414], [6.987, 2.24, 21.524], [1.664, 1.027, 19.893], [5.251, 8.716, 19.595], [5.236, 2.195, 23.482], [1.737, 2.2, 23.482], [5.344, 10.078, 16.082], [7.023, 2.207, 19.316], [10.487, 3.494, 23.109], [3.489, 10.215, 21.723], [10.606, 7.484, 19.417], [6.984, 3.49, 23.109], [10.649, 6.159, 17.866], [1.737, 7.448, 23.483], [10.49, 8.743, 23.111], [5.254, 10.162, 18.178], [3.488, 2.242, 21.524], [7.185, 8.803, 18.046], [5.237, 0.828, 22.009], [5.235, 6.076, 22.002], [8.717, 8.895, 16.748], [6.99, 7.488, 21.52], [3.313, 3.593, 17.618], [8.733, 2.195, 23.48], [1.791, 10.214, 18.243], [8.726, 3.531, 18.742], [3.524, 2.437, 19.308], [8.738, 7.445, 23.476], [1.736, 6.081, 22.006], [6.802, 7.262, 19.372], [1.733, 4.642, 23.536], [5.418, 3.422, 18.958], [1.568, 3.578, 19.39], [7.058, 3.656, 16.378], [5.236, 4.636, 23.53], [1.978, 5.057, 18.038], [1.806, 6.243, 19.831], [10.493, 2.244, 21.526], [3.488, 8.74, 23.109], [7.48, 9.63, 13.522], [11.009, 1.445, 17.742], [5.159, 6.252, 19.961], [8.762, 1.179, 19.889], [8.736, 4.638, 23.532], [8.732, 6.676, 19.827], [10.49, 10.215, 21.722], [3.518, 8.918, 17.759], [3.604, 6.234, 17.828], [6.986, 4.962, 21.717], [3.552, 7.566, 19.405], [10.172, 9.013, 18.185], [5.239, 7.443, 23.476], [3.486, 7.492, 21.522], [10.498, 7.494, 21.523], [8.995, 5.192, 15.796], [8.736, 6.077, 22.005], [1.787, 8.739, 19.608], [3.484, 4.964, 21.72], [8.737, 0.826, 22.009], [5.239, 9.885, 23.534], [8.736, 9.887, 23.535], [1.74, 9.89, 23.539], [5.154, 4.283, 16.943], [8.689, 3.743, 12.79], [10.165, 7.842, 15.606], [3.835, 0.114, 12.841], [2.326, 7.346, 15.283], [5.897, 1.314, 15.804], [6.654, 1.18, 17.624], [7.486, 7.86, 15.478], [8.961, 10.428, 15.582], [6.749, 5.864, 17.828], [0.589, 1.434, 15.918], [4.553, 5.392, 15.415], [10.597, 6.093, 15.974], [3.512, 0.892, 18.08], [2.836, 4.113, 14.285], [8.182, 4.771, 17.456], [4.447, 7.671, 15.821], [1.6, 1.927, 14.451], [0.866, 0.923, 13.093], [1.223, 8.726, 15.137], [1.342, 10.198, 16.192]]}, "run_times": ["melt and quench of 2 cells with the learned potential PET-MAD, 64 runs (164 atoms): 2,254 to 5,695 s each on 4 vCPUs (AMD EPYC, Intel Xeon).", "r²SCAN relaxation, 128 runs (164 atoms): 129 to 1,368 s each on 16 vCPUs (AMD EPYC, Intel Xeon).", "HSE06 single point, 4 runs (164 atoms): 398 to 776 s each on 16 vCPUs (AMD EPYC)."]}